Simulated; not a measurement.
{"material": "amorphous Ni₅₄Ti₂₇Zr₁₉", "nominal_atomic_percent": {"Ni": 54.0, "Ti": 27.0, "Zr": 19.0}, "how_its_cells_were_made": "The learned potential PET-MAD-S 1.6 cooled 6 melts of about 100 atoms (starting temperature 1800 to 1900 K) at 14 to 15 K/ps, with its pressure corrected to DFT's, to 45% of their starting temperature, and then to 300 K in a few ps. VASP, in r²SCAN at one k-point, without spin, then relaxed each glass's atoms and volume at 0 K. So fast a quench leaves more disorder than a real glass has, and the composition may really crystallise or unmix.", "cell": "Number 6 of 6. One cell's values scatter about the glass's.", "atoms_in_the_cell": {"Ni": 54, "Ti": 27, "Zr": 19}, "structure": {"method": "A learned potential's quench, relaxed in r²SCAN by VASP.", "cubic_cell_side_angstrom": 11.273, "positions_angstrom": {"Ni": [[7.92, 3.59, 7.41], [9.16, 5.55, 6.59], [4.15, 2.84, 2.55], [7.02, 2.29, 5.38], [10.48, 9.51, 9.4], [6.2, 9.72, 9.0], [6.45, 8.94, 11.19], [10.91, 7.31, 7.73], [9.16, 9.13, 0.12], [1.78, 2.79, 1.96], [3.03, 10.88, 3.56], [6.66, 2.09, 9.26], [2.91, 0.12, 10.36], [1.47, 10.2, 8.82], [1.58, 7.81, 9.03], [4.05, 1.85, 8.8], [1.98, 6.4, 6.88], [2.96, 4.07, 6.63], [11.18, 3.57, 9.94], [10.39, 3.21, 7.68], [9.75, 0.32, 10.91], [2.81, 9.58, 1.48], [10.3, 9.48, 4.32], [11.21, 3.53, 3.47], [5.68, 1.2, 1.5], [8.93, 2.13, 3.05], [0.52, 6.01, 3.02], [6.4, 9.99, 4.8], [3.56, 4.28, 9.4], [7.44, 10.91, 0.72], [1.02, 0.18, 2.46], [8.75, 1.23, 7.32], [4.85, 3.63, 4.7], [7.26, 0.34, 3.03], [9.75, 5.62, 4.29], [7.68, 6.34, 2.92], [0.96, 7.74, 1.01], [3.93, 10.71, 5.81], [1.14, 10.72, 5.13], [7.88, 10.01, 7.03], [3.94, 10.43, 8.33], [5.51, 7.65, 1.87], [1.51, 2.83, 8.04], [0.04, 1.39, 6.43], [9.33, 4.44, 11.2], [5.96, 7.37, 9.39], [2.41, 6.28, 10.72], [4.08, 1.89, 6.14], [2.23, 6.96, 4.39], [6.63, 6.1, 7.19], [10.7, 1.01, 4.13], [6.99, 4.61, 1.04], [6.19, 7.36, 4.44], [3.14, 4.58, 1.06]], "Ti": [[3.95, 6.44, 8.49], [4.9, 6.18, 11.22], [7.47, 8.96, 2.68], [9.45, 2.95, 5.36], [8.5, 0.13, 5.02], [2.3, 0.65, 7.4], [5.06, 0.84, 4.1], [10.05, 7.52, 2.4], [0.53, 4.98, 0.8], [8.16, 10.92, 9.45], [5.27, 5.4, 2.71], [6.64, 2.99, 3.02], [5.23, 10.1, 1.72], [9.18, 4.49, 2.31], [9.7, 5.32, 8.83], [7.85, 2.06, 0.67], [2.93, 6.93, 1.91], [8.96, 2.58, 9.51], [1.16, 9.05, 3.21], [1.28, 5.25, 8.83], [11.17, 1.02, 9.02], [2.51, 4.52, 3.52], [3.22, 0.83, 1.48], [11.27, 7.38, 5.26], [5.37, 0.31, 10.37], [10.86, 7.27, 10.45], [7.24, 4.94, 5.1]], "Zr": [[2.07, 2.51, 10.57], [5.06, 3.18, 0.01], [5.35, 3.66, 7.42], [4.29, 5.99, 5.56], [10.8, 2.14, 1.09], [8.46, 7.87, 5.35], [3.71, 8.8, 10.4], [9.71, 10.73, 2.21], [2.28, 8.88, 6.67], [4.15, 8.73, 4.03], [8.4, 7.93, 8.57], [2.0, 1.86, 4.6], [6.03, 0.5, 7.2], [7.01, 4.9, 9.57], [5.54, 8.59, 6.89], [8.01, 6.89, 0.34], [10.5, 10.15, 6.93], [0.49, 4.57, 5.9], [0.73, 10.26, 0.11]]}}, "density": {"method": "The volume that VASP's r²SCAN gave after the learned potential's quench.", "known_error": "Against 31 measured amorphous metals it was 3% high on average, and its root-mean-square error in a change was 9%.", "g_per_cm3": 7.18}, "resistivity": {"method": "Calculated by the Kubo–Greenwood formula, in r²SCAN without spin, by our plane-wave PAW DFT code, at 500 eV on a shifted 3×3×3 mesh. The formula's delta function is broadened to a half-width of 0.1 eV at 1/e of its height. The conductivity is averaged over the axes. The structure is VASP's relaxed one, with no thermal motion, so the temperature enters only by the Fermi function. Spin–orbit coupling, localisation beyond the cell, and a real sample's impurities, voids and surfaces are left out.", "known_error": "It narrowly missed our bar on 93 measured amorphous metals with under 40% of Mn, Fe and Co. It was about 10% low on average, and the root-mean-square error of the logarithm was 26% (32% among films), against 53% for one constant. By a split made afterwards, the 71 that are based on transition metals give 21% against 28%, with 83% of clearly different pairs in the right order, where our bar is 85%. All ten that measure over 300 µΩ cm came out at 0.4 to 0.7 of that. Only one of the 93 held nitrogen, and none was a boride or phosphide of an early transition metal.", "at_300_k_microohm_cm": 176.0, "at_other_broadenings_microohm_cm": {"0.05 eV": 180.0, "0.2 eV": 174.0, "0.4 eV": 167.0}, "notes_on_the_results": {"cautions": ["Among the checked alloys that were calculated at 100 to 200 µΩ cm, one constant did as well as this method (22%), so a small difference from another such alloy may not be real."]}}, "density_of_states": {"method": "Our sums over the same levels, in r²SCAN without spin, by our plane-wave PAW DFT code, each broadened by exp(−x²/s²) with s = 0.15 eV, and counting both spins.", "known_error": "It wasn't checked against measurements. A measured Sommerfeld coefficient is larger than the bare one, by the electrons' coupling to vibrations and spins.", "at_the_fermi_level_per_ev_and_atom": 0.86}, "run_times": ["r²SCAN ground state and Kubo–Greenwood sums in our DFT code (100 atoms): 317 s on 16 vCPUs (AMD EPYC)."]}